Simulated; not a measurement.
{"formula": "CaGe2F6", "space_group": "C2/c", "property": "spin–orbit splittings at the band edges", "method": {"name": "r²SCAN with spin–orbit coupling", "program": "dft", "known_error": "In our tests on 11 semiconductors with no atom heavier than tellurium, r²SCAN's split-off energies were typically 5% under the measured ones (in Carrier and Wei, arXiv:cond-mat/0403409), while its gaps are usually too narrow, and its spin splittings have had only one test against measurement (Sakano et al., arXiv:1205.3005)."}, "notes": ["The bands, and so the gap, were made self-consistent with spin–orbit coupling, with no atom moved.", "The crystal has an inversion, which with time reversal keeps every level twofold, so no band's spins are split.", "Coordinates of k are in the reciprocal axes of the conventional cell.", "The remaining notes are on the crystal's structure and ground state.", "The gap of a halide in r²SCAN is typically 25 to 35% too narrow, by our tests."], "caution": "The crystal's structure or ground state is in some doubt; see the notes after the results.", "structure": {"cell": {"a": 11.062, "b": 8.427, "c": 8.383, "beta": 113.55}, "sites": [["Ca", "4e", 0, 0.236, 0.25], ["Ge", "8f", 0.3259, 0.3306, 0.232], ["F", "8f", 0.1204, -0.0384, 0.7029], ["F", "8f", 0.1589, 0.3834, 0.2176], ["F", "8f", 0.1229, 0.2279, 0.5378]], "relaxed_in": "r²SCAN", "starting_structure": "a calculated one from the Alexandria database"}, "values": {"r²SCAN_gap_without_the_coupling_eV": 4.74, "r²SCAN_gap_with_the_coupling_eV": 4.73, "valence_top_at": "Γ", "conduction_bottom_at": "near k = (0.9, 0.19, −0.46)", "valence_spin_splitting_meV": 0, "valence_spin_splitting_coefficient_α_eV_Å": 0, "conduction_spin_splitting_meV": 0, "conduction_spin_splitting_coefficient_α_eV_Å": 0}, "ground_state": {"method": "r²SCAN", "program": "dft", "energy_above_hull_meV_per_atom": 62, "magnetic_order": "none"}, "notes_on_the_results": {"notes": ["Without the coupling, neither edge is a threefold level that lies clear of the other bands, so no split-off energy is given.", "The remaining notes are on the crystal's structure and ground state.", "The crystal's relaxation moved far from the starting structure.", "Another structure of this formula, one built by analogy in space group P-1, lies 27 meV per atom below the crystal."]}, "run_times": {"this_property": ["r²SCAN+SOC single point with band energies (18 atoms, 36 k-points, with a search for the band edges over many further k-points): 19 s on 16 vCPUs (AMD EPYC)."]}}